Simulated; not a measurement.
{"formula": "CeTa3O9", "space_group": "C2/m", "property": "orbital make-up of the electronic states", "method": {"name": "r²SCAN+U (U = 1 eV on Ce), with Löwdin's projections of the states", "program": "dft", "known_error": "We haven't tested it with a U on an f shell, and without a U another choice of orbitals often changes a share by 10 to 60% of itself, and typically moves a centre by 0.1 eV, or by 0.3 for an early metal's d and 0.7 for a metal's p."}, "notes": ["The DFT code projects the states on free atoms' orbitals, made orthogonal by Löwdin's method, and our own script averages over energy, so counts and shares are approximate.", "A shell's centre is the mean energy of the middle 80% of its filled states, over all its element's atoms, and its marks are the means around their 10% and 90% points. Its count includes its share of the bonds, so a formally empty shell has one too.", "What a shell has below the lowest energy that is counted, as in the 2s bands of N, O and F, is left out, so its count can be short.", "Energies are from the valence-band top, and states are counted down to −12 eV. A shell may have gaps between its marks, so its centre is a mean and needn't be a level. Weight in a distant band can pull a mark far out, and the centre too.", "The U lowers the filled states of the shell that it acts on and raises the empty ones, so these figures depend on its size.", "The shares of the highest filled and the lowest empty state are means over any states that are degenerate with them. Those within 0.3 eV can differ, since a flatter band nearby can outweigh that state.", "The rest of the states lies in shells that aren't named, such as most elements' outer s, or in no orbital, as between the atoms. Most metals' empty p shells aren't projected on, so their neighbours' counts and shares take in part of that weight.", "The d shell of Ce is wide enough to take in part of the neighbours' states, so its weight in the filled states can be too high.", "These states are calculated without spin–orbit coupling, which would split Ce 4f and Ta 5d.", "The remaining notes are on the crystal's structure and ground state.", "A real form can lie above another if it is made at high pressure or temperature. DFT can also misrank two forms, as r²SCAN puts rutile above anatase, and hcp Co above bcc.", "In our tests on UO₂, CeO₂ and CeF₃, the gap in r²SCAN+U was about 1 to 3 eV too narrow (against the measured gaps in Chen and Kaltsoyannis, J. Phys. Chem. C 126, 11426, 2022; Lukens et al., Chemical Science, 2023; and Itoh et al., Journal of Luminescence, 2009).", "r²SCAN+U can choose the wrong magnetic order, or give one to a crystal that really has none."], "caution": "The crystal's structure or ground state is in some doubt; see the notes after the results.", "structure": {"cell": {"a": 12.444, "b": 7.642, "c": 6.598, "beta": 93.45}, "sites": [["Ce", "4i", 0.2402, 0, 0.5472], ["Ta", "4e", 0.25, 0.25, 0], ["Ta", "8j", 0.0319, 0.2491, 0.2623], ["O", "4i", 0.0376, 0, 0.2285], ["O", "4i", 0.2318, 0, 0.9254], ["O", "4i", 0.4331, 0, 0.7064], ["O", "8j", 0.0912, 0.2324, 0.5653], ["O", "8j", 0.0918, 0.2819, 0.9515], ["O", "8j", 0.2054, 0.2154, 0.2765]], "relaxed_in": "r²SCAN+U (U = 1 eV on Ce)", "starting_structure": "a measured one from the Crystallography Open Database"}, "values": {"filled_shells": {"Ce 5d": {"electrons_per_atom": 1.0, "centre_eV": -5.15, "lower_mark_eV": -7.2, "upper_mark_eV": -3.2}, "Ce 4f": {"electrons_per_atom": 1.2, "centre_eV": -0.28, "lower_mark_eV": -3.6, "upper_mark_eV": 0.0}, "Ta 5d": {"electrons_per_atom": 2.3, "centre_eV": -6.01, "lower_mark_eV": -7.6, "upper_mark_eV": -3.9}, "O 2p": {"electrons_per_atom": 4.9, "centre_eV": -4.61, "lower_mark_eV": -7.1, "upper_mark_eV": -2.7}}, "shares_within_0.3_eV_of_the_valence_band_top_percent": {"Ce 4f": 97, "O 2p": 2, "Ta 5d": 1}, "shares_within_0.3_eV_of_the_conduction_band_bottom_percent": {"Ta 5d": 91, "O 2p": 5, "Ce 4f": 2, "Ce 5d": 1, "the rest": 1}, "shares_of_the_highest_filled_state_percent": {"Ce 4f": 97, "O 2p": 2, "Ta 5d": 1}, "shares_of_the_lowest_empty_state_percent": {"Ta 5d": 95, "Ce 4f": 2, "O 2p": 1, "the rest": 1}}, "ground_state": {"method": "r²SCAN+U", "program": "dft", "energy_above_hull_meV_per_atom": 7, "magnetic_order": "antiferromagnetic", "kind_of_order_is_decided_in_this_method": false}, "notes_on_the_results": {"notes": ["The remaining notes are on the crystal's structure and ground state.", "The crystal lies 7 meV per atom above another structure of this formula, one built by analogy with a form of NdTa₃O₉, in space group P2_1/m.", "The magnetic order is undecided, since the lowest states are too close to rank with confidence.", "The gap depends on the order: in r²SCAN+U and on the same k-points, another state, with a net moment of 1.0 μB per formula unit, has a gap that is 0.09 eV narrower.", "The electrons with a U may settle in several states, and this is the lowest that a search found in this cell."]}, "run_times": {"this_property": ["r²SCAN+U single point with density of states (26 atoms, 4×4×4 k-mesh, 9×9×9 k-mesh for the density of states, spin-polarised): 4.8 min on 16 vCPUs (AMD EPYC)."]}}